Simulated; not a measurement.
{"material": "amorphous Si₀.₉P₀.₁O₂.₀₅ on SiGe", "family": "amorphous insulators on silicon, germanium and other cubic channels", "design": {"channel": "SiGe", "host": "Si", "guest": "P", "share": 0.1, "nitrogen": 0}, "what": "one periodic stack of amorphous Si₀.₉P₀.₁O₂.₀₅ and SiGe(001), with two interfaces", "formula": "Ge44O104P4Si83", "method": "A stack is periodic, with two abrupt interfaces on SiGe(001), and has no native oxide, interlayer, hydrogen or fixed charge. The insulator has just enough extra anions to take the electrons of the faces' cut bonds. The channel is an unstrained, ordered cell of eight atoms, and not a random alloy. The insulator was melted and quenched between the faces by the learned potential PET-MAD, with every mass set to 25 u, under restraints that keep the channel whole, its back bonds free of anions, the anions apart and the film unpolarised. Then r²SCAN relaxed it for up to about eight steps at one k-point, with the channel's inner planes held, and lined up the two sides by the potentials at their atoms. The insulator's edges are medians over 6 cells of the glass alone, which PET-MAD quenched and r²SCAN relaxed. They are from PBE0 with 1/ε∞ of exact exchange, in one snapshot of PET-MAD's zero-point and 300 K vibrations. The channel's edges are HSE06's at r²SCAN's lattice, with the valence edge raised as spin–orbit coupling raises r²SCAN's. The code is our DFT code, but for the channel's lattice and spin–orbit shift and the glass's ε∞, which are VASP's.", "check_against_measurements": {"summary": "This method failed its check, against internal photoemission from one group on 12 channels and photoemission from seven groups on silicon. Between channels, a change in the insulator's conduction edge over the channel's valence edge was 0.68 eV off (root mean square), where 0.5 was allowed and predicting no change gives 0.70. A change of insulator was 0.69 eV off for electrons, against 0.64, and 0.87 for holes, against 0.92. Without silica, both were about twice as far off as predicting no change. Against internal photoemission, the conduction edges of insulators other than silica lay 0.5 eV too low on silicon, on average, and 0.5 eV too high on germanium. Barriers for holes were 0.7 eV too high on average, and Al₂O₃'s and HfO₂'s on silicon 0.9 to 2.3 eV too high. Nine of the alloy channels weren't compared, SiGe among them. The channel's gap, which the barrier for electrons subtracts, is unchecked, as are the density, the permittivity and the bonds.", "properties": {}}, "caveats": ["The potential feels no long-range field, and it sets where the ions near the interface end up, and so the interface's dipole. Melting eight pairs again in r²SCAN moved their mean barriers by up to 0.7 eV, and the standard errors leave that out.", "A stack has a gap if r²SCAN gives it over 0.3 eV at its one k-point. The others are averaged in, and the mean is unsound if they are the majority.", "By our own rule, a cell is partly crystallised if its cations' strongest Bragg peak is over half a perfect crystal's. Glassy ones have 0.15 to 0.4 of it, and some lie between.", "The hybrid's gaps of these glasses can miss those of real films by about 2 eV either way. Silica's is 9.9 eV against a measured 8.9 (Afanas'ev and Stesmans, 2000)."], "this_stack": {"electron_barrier_ev": 3.217, "hole_barrier_ev": 5.626, "r2scan_gap_at_one_k_point_ev": 1.136}, "mean_of_all_stacks": {"electron_barrier_ev": 3.314, "hole_barrier_ev": 5.525, "percent_with_a_gap": 70.0}, "partly_crystallised": false, "strongest_bragg_peak_of_the_cations": 0.206, "mean_atom_of_the_channel_faces": {"bonds_to_insulator_anions": 2.062, "bonds_to_insulator_cations": 0.0, "bonds_along_the_face": 0.0, "share_with_under_four_bonds": 0.0}, "largest_force_left_ev_angstrom": 0.133, "quench_ps": 13.8, "structure_from_learned_potential": {"lattice_angstrom": [[11.106, 0.0, 0.0], [0.0, 11.106, 0.0], [0.0, 0.0, 32.255]], "sites_fractional": [["Si", 0.0079, 0.007, 0.4227], ["Ge", 0.2725, 0.2557, 0.4283], ["Si", 0.034, 0.5093, 0.4397], ["Ge", 0.239, 0.7156, 0.4276], ["Si", 0.5215, 0.0186, 0.431], ["Ge", 0.7452, 0.2172, 0.4314], ["Si", 0.4698, 0.4766, 0.4304], ["Ge", 0.7554, 0.7277, 0.4293], ["Si", 0.1212, 0.3713, 0.391], ["Ge", 0.3868, 0.1176, 0.3855], ["Si", 0.131, 0.8707, 0.3875], ["Ge", 0.3836, 0.6155, 0.3834], ["Si", 0.6277, 0.3778, 0.3938], ["Ge", 0.8874, 0.13, 0.3818], ["Si", 0.6266, 0.8702, 0.3892], ["Ge", 0.9023, 0.617, 0.3897], ["Si", 0.0085, 0.257, 0.3432], ["Ge", 0.25, 0.9998, 0.3445], ["Si", 0.0075, 0.7507, 0.3443], ["Ge", 0.2424, 0.4962, 0.3444], ["Si", 0.509, 0.2537, 0.3459], ["Ge", 0.7488, 0.9969, 0.3447], ["Si", 0.5058, 0.7503, 0.3446], ["Ge", 0.7523, 0.5016, 0.3483], ["Si", 0.1223, 0.125, 0.3013], ["Ge", 0.3778, 0.375, 0.3013], ["Si", 0.1223, 0.625, 0.3013], ["Ge", 0.3778, 0.875, 0.3013], ["Si", 0.6223, 0.125, 0.3013], ["Ge", 0.8778, 0.375, 0.3013], ["Si", 0.6223, 0.625, 0.3013], ["Ge", 0.8778, 0.875, 0.3013], ["Si", 0.0027, 0.0, 0.2582], ["Ge", 0.2472, 0.25, 0.2582], ["Si", 0.0027, 0.5, 0.2582], ["Ge", 0.2472, 0.75, 0.2582], ["Si", 0.5027, 0.0, 0.2582], ["Ge", 0.7472, 0.25, 0.2582], ["Si", 0.5027, 0.5, 0.2582], ["Ge", 0.7472, 0.75, 0.2582], ["Si", 0.1223, 0.375, 0.2152], ["Ge", 0.3778, 0.125, 0.2152], ["Si", 0.1223, 0.875, 0.2152], ["Ge", 0.3778, 0.625, 0.2152], ["Si", 0.6223, 0.375, 0.2152], ["Ge", 0.8778, 0.125, 0.2152], ["Si", 0.6223, 0.875, 0.2152], ["Ge", 0.8778, 0.625, 0.2152], ["Si", 0.0027, 0.25, 0.1722], ["Ge", 0.2472, 0.0, 0.1722], ["Si", 0.0027, 0.75, 0.1722], ["Ge", 0.2472, 0.5, 0.1722], ["Si", 0.5027, 0.25, 0.1722], ["Ge", 0.7472, 0.0, 0.1722], ["Si", 0.5027, 0.75, 0.1722], ["Ge", 0.7472, 0.5, 0.1722], ["Si", 0.1223, 0.125, 0.1291], ["Ge", 0.3778, 0.375, 0.1291], ["Si", 0.1223, 0.625, 0.1291], ["Ge", 0.3778, 0.875, 0.1291], ["Si", 0.6223, 0.125, 0.1291], ["Ge", 0.8778, 0.375, 0.1291], ["Si", 0.6223, 0.625, 0.1291], ["Ge", 0.8778, 0.875, 0.1291], ["Si", 0.0056, 0.9982, 0.0862], ["Ge", 0.2434, 0.2516, 0.0866], ["Si", 0.9941, 0.5063, 0.0853], ["Ge", 0.244, 0.7549, 0.0843], ["Si", 0.5023, 0.0039, 0.0834], ["Ge", 0.7404, 0.2546, 0.085], ["Si", 0.4962, 0.5066, 0.0876], ["Ge", 0.7446, 0.7539, 0.0833], ["Si", 0.1163, 0.3809, 0.0458], ["Ge", 0.3741, 0.1328, 0.0418], ["Si", 0.1179, 0.8747, 0.0386], ["Ge", 0.3846, 0.6391, 0.0438], ["Si", 0.602, 0.3786, 0.0434], ["Ge", 0.8839, 0.1325, 0.0473], ["Si", 0.6215, 0.8826, 0.0379], ["Ge", 0.8764, 0.6304, 0.0376], ["Si", 0.0205, 0.2367, 0.0043], ["Ge", 0.232, 0.0243, 0.9969], ["Si", 0.9744, 0.7793, 0.9931], ["Ge", 0.2456, 0.5103, 0.0072], ["Si", 0.4468, 0.2951, 0.0001], ["Ge", 0.7787, 0.0042, 0.9988], ["Si", 0.5136, 0.7436, 0.9948], ["Ge", 0.7057, 0.5205, 0.9996], ["O", 0.3734, 0.3465, 0.7563], ["Si", 0.9031, 0.7987, 0.7273], ["Si", 0.3571, 0.7022, 0.7824], ["O", 0.5786, 0.321, 0.8895], ["Si", 0.9531, 0.4886, 0.5342], ["Si", 0.0746, 0.6045, 0.9291], ["Si", 0.1453, 0.1488, 0.5823], ["O", 0.0558, 0.5891, 0.6417], ["O", 0.7214, 0.4891, 0.7781], ["O", 0.9131, 0.2675, 0.6268], ["O", 0.1357, 0.4627, 0.9194], ["O", 0.1819, 0.0648, 0.8695], ["Si", 0.3835, 0.0915, 0.6072], ["O", 0.496, 0.5852, 0.6256], ["O", 0.8826, 0.9705, 0.5174], ["O", 0.8711, 0.3802, 0.5524], ["Si", 0.1789, 0.0843, 0.4935], ["Si", 0.13, 0.4984, 0.6119], ["Si", 0.8948, 0.1491, 0.7996], ["O", 0.2669, 0.5402, 0.6088], ["O", 0.6292, 0.0411, 0.7927], ["Si", 0.8164, 0.0455, 0.7156], ["Si", 0.309, 0.0239, 0.8967], ["Si", 0.0778, 0.7034, 0.6713], ["O", 0.434, 0.5268, 0.7016], ["O", 0.8702, 0.6074, 0.831], ["Si", 0.7846, 0.0811, 0.5222], ["Si", 0.5031, 0.9977, 0.7701], ["Si", 0.7109, 0.9791, 0.8284], ["O", 0.8748, 0.8829, 0.9857], ["O", 0.7703, 0.3221, 0.7177], ["O", 0.9941, 0.4625, 0.4857], ["O", 0.0648, 0.2351, 0.691], ["O", 0.8938, 0.0732, 0.6743], ["O", 0.2647, 0.7957, 0.7599], ["O", 0.8583, 0.6002, 0.5308], ["Si", 0.409, 0.2363, 0.7254], ["O", 0.4179, 0.5617, 0.5498], ["O", 0.3063, 0.9702, 0.6146], ["O", 0.673, 0.221, 0.6477], ["O", 0.0741, 0.0956, 0.6225], ["O", 0.4873, 0.2382, 0.9555], ["Si", 0.3349, 0.4709, 0.7332], ["Si", 0.1836, 0.6382, 0.844], ["O", 0.7965, 0.0868, 0.9496], ["O", 0.4376, 0.8834, 0.4442], ["O", 0.4728, 0.5565, 0.472], ["O", 0.4408, 0.8218, 0.9643], ["O", 0.2793, 0.1906, 0.5973], ["Si", 0.8096, 0.3789, 0.7618], ["O", 0.6679, 0.957, 0.877], ["O", 0.9485, 0.7672, 0.6805], ["O", 0.6085, 0.6357, 0.9804], ["Si", 0.9863, 0.169, 0.6547], ["Si", 0.54, 0.8446, 0.687], ["P", 0.0851, 0.1605, 0.8647], ["O", 0.6455, 0.4784, 0.521], ["O", 0.0629, 0.0754, 0.4632], ["O", 0.4023, 0.8294, 0.6708], ["O", 0.2421, 0.2092, 0.4809], ["O", 0.4367, 0.8914, 0.5225], ["O", 0.7262, 0.8332, 0.8211], ["O", 0.4061, 0.1335, 0.8884], ["O", 0.1414, 0.2845, 0.868], ["Si", 0.8431, 0.576, 0.7829], ["Si", 0.914, 0.2619, 0.5765], ["Si", 0.3846, 0.6108, 0.5952], ["O", 0.3217, 0.5692, 0.7692], ["Si", 0.6102, 0.091, 0.6631], ["O", 0.8048, 0.9033, 0.7242], ["O", 0.4858, 0.745, 0.7952], ["O", 0.4978, 0.0748, 0.4796], ["O", 0.0319, 0.1558, 0.8204], ["P", 0.3592, 0.8723, 0.4832], ["O", 0.4305, 0.1112, 0.7494], ["O", 0.0649, 0.5045, 0.5664], ["O", 0.2214, 0.4966, 0.8449], ["O", 0.8965, 0.9253, 0.4418], ["O", 0.6784, 0.0912, 0.7092], ["O", 0.7296, 0.4821, 0.878], ["O", 0.3482, 0.3954, 0.9865], ["O", 0.7563, 0.7145, 0.8928], ["O", 0.1187, 0.1399, 0.9885], ["O", 0.5339, 0.283, 0.7057], ["O", 0.3011, 0.2337, 0.6902], ["O", 0.5937, 0.7063, 0.6868], ["O", 0.9362, 0.5561, 0.9101], ["O", 0.0217, 0.8428, 0.7541], ["O", 0.0551, 0.2481, 0.5625], ["Si", 0.1824, 0.3192, 0.6813], ["O", 0.7946, 0.2771, 0.8996], ["Si", 0.6586, 0.3252, 0.6844], ["O", 0.1054, 0.6692, 0.8025], ["O", 0.3476, 0.8991, 0.8774], ["O", 0.6137, 0.9412, 0.6564], ["Si", 0.6704, 0.8083, 0.8685], ["O", 0.6133, 0.6884, 0.5225], ["O", 0.8963, 0.1007, 0.7531], ["O", 0.1464, 0.368, 0.6349], ["O", 0.7806, 0.1739, 0.4839], ["O", 0.1448, 0.6008, 0.4463], ["O", 0.4642, 0.0878, 0.5651], ["O", 0.6608, 0.0084, 0.5316], ["P", 0.6976, 0.3762, 0.9063], ["O", 0.8293, 0.1503, 0.5631], ["Si", 0.4269, 0.8288, 0.8409], ["Si", 0.8778, 0.1898, 0.9297], ["O", 0.2623, 0.9702, 0.4788], ["Si", 0.5271, 0.5671, 0.5182], ["O", 0.1226, 0.6617, 0.7173], ["O", 0.7224, 0.5902, 0.4569], ["O", 0.2101, 0.4386, 0.709], ["O", 0.6938, 0.4144, 0.9513], ["O", 0.8285, 0.2775, 0.7977], ["Si", 0.215, 0.4057, 0.8841], ["O", 0.3096, 0.7157, 0.8334], ["O", 0.8318, 0.0578, 0.831], ["O", 0.1329, 0.6768, 0.8879], ["Si", 0.45, 0.2607, 0.9077], ["O", 0.1623, 0.06, 0.5422], ["O", 0.7933, 0.7868, 0.4829], ["O", 0.6455, 0.4659, 0.671], ["O", 0.1539, 0.6006, 0.9747], ["O", 0.0248, 0.807, 0.4936], ["O", 0.2677, 0.0168, 0.9436], ["O", 0.9291, 0.4671, 0.7632], ["O", 0.3509, 0.752, 0.5954], ["Si", 0.8314, 0.5951, 0.8792], ["Si", 0.7282, 0.601, 0.508], ["O", 0.3773, 0.3695, 0.4407], ["O", 0.1746, 0.7949, 0.6501], ["O", 0.5298, 0.9028, 0.7329], ["O", 0.2972, 0.7507, 0.4812], ["O", 0.4269, 0.9496, 0.8098], ["O", 0.0078, 0.7321, 0.948], ["O", 0.5323, 0.7679, 0.8697], ["O", 0.9842, 0.1411, 0.8969], ["O", 0.9438, 0.2772, 0.9627], ["O", 0.8433, 0.6882, 0.752], ["O", 0.3484, 0.3595, 0.8967], ["P", 0.9085, 0.8657, 0.4867], ["Si", 0.3061, 0.836, 0.6334], ["Si", 0.5443, 0.5727, 0.6725], ["O", 0.6355, 0.1079, 0.4196], ["Si", 0.5182, 0.0207, 0.5254], ["Si", 0.1275, 0.7432, 0.7591], ["O", 0.4721, 0.1143, 0.6464]]}, "structure_after_r2scan": {"lattice_angstrom": [[11.106, 0.0, 0.0], [0.0, 11.106, 0.0], [0.0, 0.0, 32.255]], "sites_fractional": [["Si", 0.0049, 0.0034, 0.4224], ["Ge", 0.2708, 0.2568, 0.4288], ["Si", 0.0315, 0.5089, 0.4384], ["Ge", 0.2354, 0.7133, 0.4275], ["Si", 0.52, 0.0134, 0.43], ["Ge", 0.742, 0.2138, 0.4313], ["Si", 0.467, 0.4746, 0.4297], ["Ge", 0.7509, 0.7247, 0.4284], ["Si", 0.1194, 0.3687, 0.3915], ["Ge", 0.3845, 0.1185, 0.3865], ["Si", 0.1301, 0.869, 0.3877], ["Ge", 0.3811, 0.6155, 0.3836], ["Si", 0.6265, 0.3761, 0.3944], ["Ge", 0.8861, 0.1299, 0.382], ["Si", 0.6234, 0.8668, 0.3888], ["Ge", 0.9007, 0.6192, 0.39], ["Si", 0.0077, 0.2559, 0.3429], ["Ge", 0.2497, 0.9994, 0.3445], ["Si", 0.0065, 0.7502, 0.3439], ["Ge", 0.2403, 0.4946, 0.3444], ["Si", 0.5077, 0.2528, 0.346], ["Ge", 0.7477, 0.9949, 0.3447], ["Si", 0.5036, 0.7485, 0.3439], ["Ge", 0.7511, 0.5002, 0.3481], ["Si", 0.1223, 0.125, 0.3013], ["Ge", 0.3778, 0.375, 0.3013], ["Si", 0.1223, 0.625, 0.3013], ["Ge", 0.3778, 0.875, 0.3013], ["Si", 0.6223, 0.125, 0.3013], ["Ge", 0.8778, 0.375, 0.3013], ["Si", 0.6223, 0.625, 0.3013], ["Ge", 0.8778, 0.875, 0.3013], ["Si", 0.0027, 0.0, 0.2582], ["Ge", 0.2472, 0.25, 0.2582], ["Si", 0.0027, 0.5, 0.2582], ["Ge", 0.2472, 0.75, 0.2582], ["Si", 0.5027, 0.0, 0.2582], ["Ge", 0.7472, 0.25, 0.2582], ["Si", 0.5027, 0.5, 0.2582], ["Ge", 0.7472, 0.75, 0.2582], ["Si", 0.1223, 0.375, 0.2152], ["Ge", 0.3778, 0.125, 0.2152], ["Si", 0.1223, 0.875, 0.2152], ["Ge", 0.3778, 0.625, 0.2152], ["Si", 0.6223, 0.375, 0.2152], ["Ge", 0.8778, 0.125, 0.2152], ["Si", 0.6223, 0.875, 0.2152], ["Ge", 0.8778, 0.625, 0.2152], ["Si", 0.0027, 0.25, 0.1722], ["Ge", 0.2472, 0.0, 0.1722], ["Si", 0.0027, 0.75, 0.1722], ["Ge", 0.2472, 0.5, 0.1722], ["Si", 0.5027, 0.25, 0.1722], ["Ge", 0.7472, 0.0, 0.1722], ["Si", 0.5027, 0.75, 0.1722], ["Ge", 0.7472, 0.5, 0.1722], ["Si", 0.1223, 0.125, 0.1291], ["Ge", 0.3778, 0.375, 0.1291], ["Si", 0.1223, 0.625, 0.1291], ["Ge", 0.3778, 0.875, 0.1291], ["Si", 0.6223, 0.125, 0.1291], ["Ge", 0.8778, 0.375, 0.1291], ["Si", 0.6223, 0.625, 0.1291], ["Ge", 0.8778, 0.875, 0.1291], ["Si", 0.0046, 0.9986, 0.0864], ["Ge", 0.2428, 0.2516, 0.0868], ["Si", 0.9938, 0.5059, 0.0856], ["Ge", 0.2444, 0.7544, 0.0848], ["Si", 0.5022, 0.0035, 0.0839], ["Ge", 0.7402, 0.2549, 0.0858], ["Si", 0.4945, 0.5077, 0.0875], ["Ge", 0.744, 0.7544, 0.0838], ["Si", 0.1155, 0.3811, 0.0456], ["Ge", 0.3732, 0.1306, 0.0419], ["Si", 0.1171, 0.8735, 0.0388], ["Ge", 0.384, 0.6402, 0.043], ["Si", 0.6016, 0.3767, 0.0439], ["Ge", 0.8824, 0.1331, 0.0476], ["Si", 0.621, 0.8823, 0.0385], ["Ge", 0.8753, 0.6287, 0.038], ["Si", 0.0193, 0.2362, 0.005], ["Ge", 0.2277, 0.0248, 0.9982], ["Si", 0.9728, 0.777, 0.9949], ["Ge", 0.247, 0.5077, 0.0077], ["Si", 0.4473, 0.2929, 0.0013], ["Ge", 0.7797, 0.001, 0.0003], ["Si", 0.5152, 0.7467, 0.9952], ["Ge", 0.7025, 0.522, 0.002], ["O", 0.3712, 0.3436, 0.7554], ["Si", 0.8971, 0.7928, 0.7272], ["Si", 0.3511, 0.6983, 0.7822], ["O", 0.5733, 0.3191, 0.8904], ["Si", 0.949, 0.4862, 0.533], ["Si", 0.0715, 0.6004, 0.9296], ["Si", 0.1415, 0.1442, 0.5814], ["O", 0.0541, 0.5853, 0.6412], ["O", 0.7153, 0.4839, 0.7787], ["O", 0.9096, 0.2642, 0.626], ["O", 0.1246, 0.4559, 0.9184], ["O", 0.1768, 0.0615, 0.8708], ["Si", 0.3795, 0.0879, 0.6063], ["O", 0.4915, 0.5832, 0.6249], ["O", 0.8783, 0.967, 0.517], ["O", 0.8683, 0.377, 0.5516], ["Si", 0.1764, 0.0814, 0.4927], ["Si", 0.1268, 0.4948, 0.6108], ["Si", 0.8899, 0.1436, 0.7998], ["O", 0.2644, 0.5349, 0.6079], ["O", 0.6223, 0.0378, 0.7925], ["Si", 0.8129, 0.0411, 0.7151], ["Si", 0.3056, 0.0208, 0.8978], ["Si", 0.0733, 0.6989, 0.6711], ["O", 0.4271, 0.524, 0.7005], ["O", 0.8635, 0.6048, 0.8311], ["Si", 0.7814, 0.0785, 0.5216], ["Si", 0.4967, 0.9939, 0.7698], ["Si", 0.7034, 0.9757, 0.8284], ["O", 0.8747, 0.8808, 0.9856], ["O", 0.7645, 0.319, 0.7179], ["O", 0.9891, 0.4612, 0.4847], ["O", 0.0603, 0.2311, 0.6902], ["O", 0.8905, 0.0698, 0.6741], ["O", 0.2581, 0.7911, 0.7598], ["O", 0.8546, 0.598, 0.531], ["Si", 0.404, 0.2323, 0.7247], ["O", 0.4154, 0.5615, 0.5487], ["O", 0.3021, 0.9674, 0.6152], ["O", 0.6704, 0.2172, 0.6477], ["O", 0.0702, 0.0914, 0.6218], ["O", 0.4845, 0.2339, 0.9565], ["Si", 0.33, 0.4673, 0.7325], ["Si", 0.1794, 0.6336, 0.8443], ["O", 0.7949, 0.0846, 0.9504], ["O", 0.4356, 0.8794, 0.4439], ["O", 0.472, 0.5584, 0.4707], ["O", 0.4454, 0.8188, 0.962], ["O", 0.2748, 0.1869, 0.597], ["Si", 0.8044, 0.375, 0.762], ["O", 0.6583, 0.9531, 0.8766], ["O", 0.9433, 0.7605, 0.6806], ["O", 0.6101, 0.6372, 0.9815], ["Si", 0.9824, 0.1651, 0.6537], ["Si", 0.5349, 0.8412, 0.6866], ["P", 0.0808, 0.1574, 0.865], ["O", 0.6422, 0.4772, 0.5209], ["O", 0.0593, 0.0721, 0.4631], ["O", 0.3972, 0.8246, 0.6707], ["O", 0.2391, 0.207, 0.4813], ["O", 0.4334, 0.8894, 0.522], ["O", 0.7192, 0.8301, 0.821], ["O", 0.4026, 0.1304, 0.8891], ["O", 0.1381, 0.2812, 0.8661], ["Si", 0.8359, 0.5723, 0.7834], ["Si", 0.9104, 0.2585, 0.5756], ["Si", 0.3805, 0.6082, 0.594], ["O", 0.3169, 0.5652, 0.7686], ["Si", 0.606, 0.0878, 0.6629], ["O", 0.8007, 0.8988, 0.7234], ["O", 0.4794, 0.7415, 0.7946], ["O", 0.4938, 0.0723, 0.4787], ["O", 0.0267, 0.1483, 0.8207], ["P", 0.3563, 0.87, 0.4825], ["O", 0.4243, 0.1074, 0.749], ["O", 0.0605, 0.5012, 0.5658], ["O", 0.2208, 0.4933, 0.8456], ["O", 0.8917, 0.9237, 0.4416], ["O", 0.6751, 0.0868, 0.7089], ["O", 0.7243, 0.479, 0.8783], ["O", 0.3497, 0.3932, 0.9873], ["O", 0.7496, 0.7122, 0.8927], ["O", 0.117, 0.1409, 0.9879], ["O", 0.5296, 0.2761, 0.7049], ["O", 0.2959, 0.23, 0.6897], ["O", 0.5884, 0.7027, 0.6867], ["O", 0.93, 0.5559, 0.9105], ["O", 0.0153, 0.8357, 0.7542], ["O", 0.0519, 0.2447, 0.5621], ["Si", 0.1773, 0.3156, 0.6807], ["O", 0.7896, 0.2753, 0.9007], ["Si", 0.654, 0.3213, 0.6841], ["O", 0.1017, 0.6629, 0.8024], ["O", 0.3419, 0.8967, 0.8773], ["O", 0.6081, 0.938, 0.6563], ["Si", 0.6628, 0.8045, 0.8683], ["O", 0.6112, 0.6872, 0.522], ["O", 0.8916, 0.0944, 0.7533], ["O", 0.1426, 0.3653, 0.6344], ["O", 0.7801, 0.1748, 0.4845], ["O", 0.143, 0.5982, 0.4473], ["O", 0.4592, 0.0838, 0.5643], ["O", 0.6569, 0.0075, 0.5316], ["P", 0.6924, 0.3744, 0.9075], ["O", 0.8268, 0.1456, 0.5631], ["Si", 0.4199, 0.8257, 0.841], ["Si", 0.8739, 0.1896, 0.9309], ["O", 0.26, 0.9681, 0.4779], ["Si", 0.5249, 0.5662, 0.5171], ["O", 0.1173, 0.6563, 0.7172], ["O", 0.7224, 0.5865, 0.4566], ["O", 0.2044, 0.4334, 0.7092], ["O", 0.6886, 0.4141, 0.952], ["O", 0.8255, 0.2728, 0.7974], ["Si", 0.21, 0.401, 0.8845], ["O", 0.3037, 0.7133, 0.8332], ["O", 0.8243, 0.0543, 0.8312], ["O", 0.1275, 0.6727, 0.8878], ["Si", 0.446, 0.2573, 0.9091], ["O", 0.1591, 0.0556, 0.5416], ["O", 0.7881, 0.784, 0.4826], ["O", 0.639, 0.4622, 0.6711], ["O", 0.1617, 0.5954, 0.9724], ["O", 0.0193, 0.8031, 0.4929], ["O", 0.2659, 0.0133, 0.9448], ["O", 0.9229, 0.4643, 0.7635], ["O", 0.3445, 0.7487, 0.5954], ["Si", 0.825, 0.5923, 0.8796], ["Si", 0.7256, 0.5996, 0.5074], ["O", 0.376, 0.3687, 0.443], ["O", 0.1699, 0.7924, 0.6509], ["O", 0.5243, 0.9001, 0.7324], ["O", 0.2942, 0.7486, 0.4815], ["O", 0.4203, 0.9456, 0.8093], ["O", 0.0067, 0.7257, 0.9502], ["O", 0.5253, 0.7626, 0.869], ["O", 0.9801, 0.1425, 0.8973], ["O", 0.94, 0.2768, 0.9638], ["O", 0.8355, 0.6837, 0.7521], ["O", 0.3415, 0.3542, 0.8988], ["P", 0.9036, 0.8625, 0.486], ["Si", 0.3009, 0.8327, 0.6334], ["Si", 0.5385, 0.5698, 0.6718], ["O", 0.6422, 0.0945, 0.4216], ["Si", 0.5145, 0.0185, 0.5243], ["Si", 0.1219, 0.7371, 0.7591], ["O", 0.4691, 0.1121, 0.6453]]}, "definitions": "The barrier for holes is the channel's valence edge less the insulator's, and that for electrons is the insulator's conduction edge less the channel's. By our own rule, the glass's valence edge passes over one filled level for every 20 anions, which in oxides usually puts it 0.2 to 0.7 eV under the highest, and with nitrogen can put it further. Its conduction edge passes over up to as many empty levels that are spread over fewer than ten atoms.", "run_times": ["r²SCAN and HSE06 on the channel's crystal in our DFT code (8 atoms): 40 s on 16 vCPUs (AMD EPYC).", "melt, quench and vibrations of the glass with PET-MAD, 6 runs (116 atoms): 1,612 to 3,331 s each on 4 vCPUs (AMD EPYC, Intel Xeon).", "r²SCAN relaxation of the glass in our DFT code, 6 runs (116 atoms): 200 to 483 s each on 16 vCPUs (AMD EPYC).", "levels of the glass in our DFT code, once with HSE06 and twice with dielectric-dependent PBE0, 6 runs (116 atoms): 255 to 432 s each on 16 vCPUs (AMD EPYC, Intel Xeon).", "melt and quench of the insulator on the channel with PET-MAD, 10 runs (235 atoms): 548 to 1,194 s each on 16 vCPUs (AMD EPYC, Intel Xeon).", "r²SCAN relaxation of the stack in our DFT code, 10 runs (235 atoms): 159 to 817 s each on 16 vCPUs (AMD EPYC, Intel Xeon)."]}